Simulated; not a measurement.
{"formula": "Hf2Co7", "space_group": "Fmmm", "property": "orbital make-up of the electronic states", "method": {"name": "r²SCAN, with Löwdin's projections of the states", "program": "our DFT code", "known_error": "In our tests on 61 crystals, our DFT code and VASP agreed within 0.05 eV on a centre and 1 point on a share nine times in ten, but another choice of orbitals often changes a share by 10 to 60% of itself, and typically moves a centre by 0.1 eV, or by 0.3 for an early metal's d and 0.7 for a metal's p."}, "notes": ["Our DFT code projects the states on free atoms' orbitals, made orthogonal by Löwdin's method, and our own script averages over energy, so counts and shares are approximate.", "A shell's centre is the mean energy of the middle 80% of its filled states, over all its element's atoms, and its marks are the means around their 10% and 90% points. Its count includes its share of the bonds, so a formally empty shell has one too.", "Energies are from the Fermi level, and states are counted down to −12 eV, or −17 for Hf 5d. A shell may have gaps between its marks, so its centre is a mean and needn't be a level. Weight in a distant band can pull a mark far out, and the centre too.", "Densities of states are of both spins, and are converged to about 5%, except beside narrow peaks and in dips. Those at the Fermi level are averaged over about 0.1 eV, so beside a steep edge they take in its tail.", "The rest of the states lies in shells that aren't named, such as most elements' outer s, or in no orbital, as between the atoms. Most metals' empty p shells aren't projected on, so their neighbours' counts and shares take in part of that weight.", "These states are calculated without spin–orbit coupling, which would split Hf 5d.", "The remaining notes are on the crystal's structure and ground state.", "r²SCAN puts the magnetic metals Cr, Fe and Co too low in energy beside many of their compounds, so one that has been made can seem unstable, most of all where that element is among its competing phases.", "r²SCAN can give a metal moments that are too large, or that the real one lacks, and can choose the wrong order."], "structure": {"cell": {"a": 4.545, "b": 8.482, "c": 12.003}, "sites": [["Hf", "8i", 0, 0, 0.3631], ["Co", "4a", 0, 0, 0], ["Co", "8e", 0.25, 0.25, 0], ["Co", "16m", 0, 0.1666, 0.1729]], "relaxed_in": "r²SCAN", "starting_structure": "a calculated one from the Materials Project"}, "values": {"filled_shells": {"Hf 5d": {"electrons_per_atom": 3.3, "centre_eV": -2.84, "lower_mark_eV": -5.2, "upper_mark_eV": -0.7}, "Co 3d": {"electrons_per_atom": 7.8, "centre_eV": -2.7, "lower_mark_eV": -4.6, "upper_mark_eV": -0.9}}, "states_at_the_fermi_level_per_eV_per_atom": 0.92, "mean_states_per_eV_per_atom_in_ranges_from_the_fermi_level": {"−1.5 to 0 eV": 0.88, "−0.3 to 0 eV": 0.86, "0 to 0.3 eV": 0.96, "0 to 1.5 eV": 0.96}, "shares_at_the_fermi_level_percent": {"Co 3d": 79, "Hf 5d": 12, "the rest": 9}, "states_at_the_fermi_level_per_eV_per_atom_of_its_element": {"Hf 5d": 0.5, "Co 3d": 0.94}}, "ground_state": {"method": "r²SCAN", "program": "our DFT code", "energy_above_hull_meV_per_atom": 23, "magnetic_order": "ferromagnetic"}, "notes_on_the_results": {"notes": ["Within 1.5 eV of the Fermi level the density of states, per eV and atom and averaged over about 0.1 eV, is highest (1.60) at the lower end of that range. Within 1.5 eV of the Fermi level it is lowest (0.60) at +1.40 eV.", "The remaining notes are on the crystal's structure and ground state.", "The crystal's relaxation began in space group C2/m with 18 atoms in the primitive cell, and ended within 0.03 Å of the higher symmetry of space group Fmmm."]}, "run_times": {"this_property": ["Our DFT code, r²SCAN single point with density of states (18 atoms, 243 k-points, 1,536-point k-mesh for the density of states, spin-polarised): 6.3 min on 16 vCPUs (AMD EPYC)."]}}